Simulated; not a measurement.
{"formula": "FeNi5Sb", "space_group": "P4/mmm", "property": "orbital make-up of the electronic states", "method": {"name": "r²SCAN, with Löwdin's projections of the states", "program": "our DFT code", "known_error": "In our tests on 61 crystals, our DFT code and VASP agreed within 0.05 eV on a centre and 1 point on a share nine times in ten, but another choice of orbitals often changes a share by 10 to 60% of itself, and typically moves a centre by 0.1 eV, or by 0.3 for an early metal's d and 0.7 for a metal's p."}, "notes": ["Our DFT code projects the states on free atoms' orbitals, made orthogonal by Löwdin's method, and our own script averages over energy, so counts and shares are approximate.", "A shell's centre is the mean energy of the middle 80% of its filled states, over all its element's atoms, and its marks are the means around their 10% and 90% points. Its count includes its share of the bonds, so a formally empty shell has one too.", "Energies are from the Fermi level, and states are counted down to −12 eV, or −17 for Sb 5s and Sb 5p. A shell may have gaps between its marks, so its centre is a mean and needn't be a level. Weight in a distant band can pull a mark far out, and the centre too.", "Densities of states are of both spins, and are converged to about 5%, except beside narrow peaks and in dips. Those at the Fermi level are averaged over about 0.1 eV, so beside a steep edge they take in its tail.", "The rest of the states lies in shells that aren't named, such as most elements' outer s, or in no orbital, as between the atoms. Most metals' empty p shells aren't projected on, so their neighbours' counts and shares take in part of that weight.", "These states are calculated without spin–orbit coupling, which would split Sb 5p.", "The remaining notes are on the crystal's structure and ground state.", "r²SCAN puts the magnetic metals Cr, Fe and Co too low in energy beside many of their compounds, so one that has been made can seem unstable, most of all where that element is among its competing phases.", "r²SCAN can give a metal moments that are too large, or that the real one lacks, and can choose the wrong order."], "values": {"filled_shells": {"Fe 3d": {"electrons_per_atom": 6.6, "centre_eV": -3.76, "lower_mark_eV": -5.3, "upper_mark_eV": -1.3}, "Ni 3d": {"electrons_per_atom": 8.9, "centre_eV": -2.2, "lower_mark_eV": -4.1, "upper_mark_eV": -0.9}, "Sb 5s": {"electrons_per_atom": 1.7, "centre_eV": -10.36, "lower_mark_eV": -11.9, "upper_mark_eV": -4.6}, "Sb 5p": {"electrons_per_atom": 3.6, "centre_eV": -4.33, "lower_mark_eV": -6.7, "upper_mark_eV": -1.4}}, "states_at_the_fermi_level_per_eV_per_atom": 0.61, "mean_states_per_eV_per_atom_in_ranges_from_the_fermi_level": {"−1.5 to 0 eV": 1.47, "−0.3 to 0 eV": 0.45, "0 to 0.3 eV": 0.68, "0 to 1.5 eV": 0.76}, "shares_at_the_fermi_level_percent": {"Ni 3d": 73, "Fe 3d": 5, "Sb 5p": 4, "Sb 5s": 2, "the rest": 16}, "states_at_the_fermi_level_per_eV_per_atom_of_its_element": {"Fe 3d": 0.23, "Ni 3d": 0.63, "Sb 5s": 0.068, "Sb 5p": 0.17}}, "structure": {"cell": {"a": 3.551, "c": 7.146}, "sites": [["Fe", "1a", 0, 0, 0], ["Ni", "1c", 0.5, 0.5, 0], ["Ni", "4i", 0, 0.5, 0.2395], ["Sb", "1d", 0.5, 0.5, 0.5]], "relaxed_in": "r²SCAN", "starting_structure": "a calculated one from the Alexandria database"}, "ground_state": {"method": "r²SCAN", "program": "our DFT code", "energy_above_hull_meV_per_atom": 91, "magnetic_order": "antiferromagnetic"}, "notes_on_the_results": {"notes": ["Within 1.5 eV of the Fermi level the density of states, per eV and atom and averaged over about 0.1 eV, is highest (2.92) at −1.35 eV. It stays above half of that from −1.98 to −0.78 eV, which reaches beyond those 1.5 eV. Within 1.5 eV of the Fermi level it is lowest (0.38) at −0.30 eV."]}, "run_times": {"this_property": ["Our DFT code, r²SCAN single point with density of states (14 atoms, 300 k-points, 1,805-point k-mesh for the density of states, spin-polarised): 37 s on 16 vCPUs (AMD EPYC)."]}}